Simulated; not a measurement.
{"formula": "YMn6Al6", "space_group": "Imm2", "property": "magnetic ground state among collinear orders", "method": {"name": "r²SCAN", "program": "dft", "known_error": "On metals of V to Ni other than oxides and halides in our tests, it told rightly whether a magnet has a net moment or is an antiferromagnet in 82 of 96, made strong magnets' net moments 14% too large on average, and gave moments to 13 of 22 that have no magnetic order. Its competing phases and elements may have used any of our builds. Put on one zero, their energies agreed within 0.13 meV per atom in nine of ten, but about one magnetic run in fifty ended in another state."}, "notes": ["The moments are spins alone, and a site's is that within a sphere whose radius is about 0.4 of its atom's shortest bond.", "A label such as Mn1 counts that element's sites, in the structure's order.", "Plain r²SCAN's moments in the antiferromagnetic metals that we tested were about right where the measured ones are large, but 1 to 2 μB too high where those are about 2 μB or less. Plain r²SCAN also gives moments, small or large, to many metals that have no magnetic order.", "r²SCAN's large moments on Mn made several metals' volumes over 5% too large in our tests."], "caution": "Some of these results are doubtful; see the notes after them.", "structure": {"cell": {"a": 8.761, "b": 9.01, "c": 5.141}, "sites": [["Y", "2a", 0, 0, 0], ["Mn", "4c", 0.2366, 0, 0.4898], ["Mn", "8e", 0.249, 0.2547, 0.76], ["Al", "4c", 0.3437, 0, 0.9714], ["Al", "4d", 0, 0.1941, 0.5103], ["Al", "4d", 0, 0.3509, 0.027]], "relaxed_in": "r²SCAN", "starting_structure": "a calculated one from the Materials Project"}, "values": {"magnetic_order": "antiferromagnetic", "kind_of_order_is_decided_in_this_method": true, "net_moment_μB_per_formula_unit": 0.0, "site_moments_μB": {"Y": [0.09, -0.09], "Mn1": [3.14, -3.14], "Mn2": [3.14, -3.14], "Al1": [0.04, -0.04], "Al3": [0.07, -0.07], "Al2": [0.04, -0.04]}, "list_of_orders": [{"order": "the ground state's order (spins opposed in all of the Mn2–Mn2 pairs at 2.63 Å, half of the Mn1–Mn2 pairs at 2.63 Å, none of the Mn1–Mn1 pairs at 3.94 Å and none of the Mn2–Mn2 pairs at 4.42 Å)", "energy_meV_per_magnetic_atom": -77}, {"order": "spins opposed in all of the Mn2–Mn2 pairs at 2.63 Å, half of the Mn1–Mn2 pairs at 2.63 Å, none of the Mn1–Mn1 pairs at 3.94 Å and all of the Mn2–Mn2 pairs at 4.42 Å", "energy_meV_per_magnetic_atom": -55}, {"order": "spins opposed in all of the Mn2–Mn2 pairs at 2.63 Å, half of the Mn1–Mn2 pairs at 2.63 Å, all of the Mn1–Mn1 pairs at 3.94 Å and none of the Mn2–Mn2 pairs at 4.42 Å", "energy_meV_per_magnetic_atom": -49}, {"order": "parallel spins", "energy_meV_per_magnetic_atom": 0}]}, "ground_state": {"method": "r²SCAN", "program": "dft", "energy_above_hull_meV_per_atom": 33}, "notes_on_the_results": {"notes": ["By their coarse meshes of k-points, the list's energies can be several meV off.", "The crystal's relaxation began in space group Immm with 13 atoms in the primitive cell, and didn't keep that symmetry.", "Spins are opposed in all of the Mn1–Mn2 pairs at 2.51 Å and in all of the Mn2–Mn2 pairs at 2.57 Å. The spins form (001) layers 1.2 to 1.4 Å apart, two up and two down.", "This is the lowest state found from 17 collinear starts. The list's distances and energies, per Mn, are from rougher runs with fewer k-points, on the structure relaxed from parallel spins. With the two compared states relaxed and with the full k-points, this state lies 151 meV per Mn below parallel spins. The list leaves out further states, from −35 up."]}}